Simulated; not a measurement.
{"step": "Ru(cymene)(chd)* → Ru(cymene)* + chd*", "covered_by": "CO*, 9 in the cell, or 5.7 a nm²", "abbreviations": {"cymene": "p-cymene, C10H14", "chd": "1,3-cyclohexadiene, C6H8"}, "face": "Ru(0001)", "about": "Part of a network of reactions for the thermal atomic layer deposition of Ru on itself. The slab was cut from the crystal at rev-vdW-DF2's lattice (a = 2.711, c = 4.276 Å), and is 6.4 Å thick, with its lowest 50% of atoms held. In rev-vdW-DF2's tests of this slab with Cl, CO and an adatom, a finer k-mesh than the energies' moved an energy of adsorption by up to 0.01 eV (0.5%), a wider cell (where the site was the same) by 0.01 eV (0.6%), and more held layers by 0.07 eV (3.3%), where the percentages are of those energies' mean size.", "method": "Plane-wave PAW DFT in our DFT code. rev-vdW-DF2 made the structures and vibrations, from starts that learned potentials proposed, and r²SCAN+rVV10, optB88-vdW and RPBE are single points on those structures. optB88-vdW is close kin to rev-vdW-DF2, so their agreement shows little. RPBE has no dispersion, so it binds large fragments too weakly, to the slab and to each other. A star marks what is adsorbed. Energies are electronic, with no zero-point energy unless they say so. PET-MAD ran with D3 dispersion. The slab is Ru100, with its lowest 50 atoms held, in a cell of 1.59 nm² by 27.5 Å, with a dipole correction. Its k-mesh is 2×2 shifted for structures and 3×3 shifted for energies, which are extrapolated from a Gaussian smearing of 0.2 eV. Each energy had a search for lower electronic states. rev-vdW-DF2's also tested for a magnet, and the other methods have spin only where it found one. In a bond or a structure the slab's atoms are marked (s) and the layer's (l), and z is from the slab's highest atom under the layer alone. Atoms count as bonded within 1.22 times the sum of their covalent radii plus 0.1 Å, and hollows of different stacking aren't told apart. Wavenumbers are with the slab held still, so by the reduced mass the stretch of a bond to one of its atoms is too low, by up to about half where that atom is much the lighter. The layer is held still too, so the stretch of a heavy atom's bond to one of its light atoms can be several times too low. The layer's copies are spectators, and whatever the equation names is added to them. Every structure has that same count, which stay whole on the slab but are arranged anew, and its energy is taken against the layer alone, as its own search arranged it, which needn't be the lowest way. What is added can squeeze the spectators into the rest of a small cell, which can cost more than on a wide face at this coverage. Only a metal atom that is added, bare or in a complex, may bond to spectators, and not if one of its ligands is their like. Any other bond to one counts as another species, and so as another step. Whether such a layer would form, or last at a process's temperature, isn't tested here. Each reactant and product is at its lowest found, in a cell of its own with the whole layer. But Ru(cymene)(chd)* was sought by landing the free molecule, so a lower form may lie behind a barrier. A path may pass through such a form, and the values still count from the given one.", "the_layer_alone_in_rev-vdW-DF2": {"copies_by_their_bonds": {"C to 1 Ru": 8, "C to 3 Ru": 1}}, "search": "The learned potential PET-MAD began 64 scans, tried tops in 64 further arrangements of the spectators, and refined the lowest. DFT tried 2 of its lowest paths, and a lower one may exist. Moves between sites, of the spectators too, are taken to be faster than the step.", "known_errors": ["Against 15 barriers of small molecules on Ru, Rh, Ir and NiAl, derived from measurements (three are those of functionals that match molecular beams, one of them RPBE), the mean absolute error was 0.41 eV (46% of the mean size) in rev-vdW-DF2, 0.50 (55%) in r²SCAN+rVV10, 0.35 (39%) in optB88-vdW and 0.16 (18%) in RPBE. On average rev-vdW-DF2 put the 7 from the gas 0.56 eV (77%) too low, the 5 splittings on the surface 0.29 eV (31%) too low and the 3 recombinations 0.28 eV (22%) too high. In rev-vdW-DF2, 29 differences between them of over 0.2 eV (0.87 on average) were 58% off, and 86% had the right sign. So rev-vdW-DF2 missed our pass mark (0.2 eV and 25%, with differences under 50% off and 85% right in sign). RPBE met it. Trends between faces are barely tested. No measured case had a halogen, a precursor or a large ligand, or was on Mo or a silicide.", "In all 26 whole reactions that were checked against tabulated enthalpies (of metal halides, carbonyls and RuO₄), all four methods put the way from the gaseous precursor to the film too far uphill, by a mean 1.6 to 1.9 eV a molecule (47% to 57% of the mean size). Their spread doesn't show this error, and how it's shared among the steps is unknown.", "That check is of clean faces. Among spectators only two values were checked, water's binding among O on Ru and CO's barrier to burning among O on Rh (with 0.44 of a layer, against the measured 0.5), and the mean absolute error was 0.18 eV (20% of the mean size) in rev-vdW-DF2, 0.33 (37%) in r²SCAN+rVV10, 0.18 (21%) in optB88-vdW and 0.27 (30%) in RPBE. These are too few for a pass.", "A lower arrangement may exist. A fragment that is no step's reactant has seldom had such a start.", "Of 161 random states and tops on covered faces, a search twice as long from another seed found one lower by over 0.1 eV for 29 (18%), by 1.12 eV at most, and only a higher one for 25. It found one for 1 of the 2 that had none.", "In 14 random cases with no spin in the narrower cells, VASP's r²SCAN+rVV10 gave the saddles' heights over their two ends within 0.008 eV of this program's on average (1.0% of their mean size), and 0.04 eV at worst."], "outcome": "On the lowest proposed path DFT couldn't converge this step's saddle, so the barrier is only an estimate, which may be too high or too low. The top is no stationary point: DFT relaxed it with its reacting coordinates held where PET-MAD's path was highest, and with springs on any other bond within the adsorbate that was about to part. Its distances from the slab were held too, as a first relaxation slid away from that point or was otherwise unsound. ", "in_rev-vdW-DF2": {"apart": {"Ru(cymene)(chd)*": "C to 1 Ru (×4)"}, "at_the_top": {"bonds_to_the_slab_Å": {"C28–Ru(s)": [2.17, 2.27, 2.5], "H29–Ru(s)": [1.74], "C30–Ru(s)": [2.48]}, "own_bonds_Å": {"Ru1–C6": 2.29, "C2–C6": 1.49, "Ru1–C7": 2.35, "C6–C7": 1.42, "Ru1–C9": 2.37, "C7–C9": 1.41, "Ru1–C11": 2.3, "C9–C11": 1.42, "C11–C12": 1.51, "C12–C14": 1.53, "C12–C18": 1.54, "Ru1–C22": 2.17, "C11–C22": 1.42, "Ru1–C24": 2.18, "C6–C24": 1.42, "C22–C24": 1.43, "Ru1–C26": 2.11, "Ru1–C28": 2.18, "C26–C28": 1.49, "Ru1–H29": 1.83, "C28–H29": 1.29, "Ru1–C30": 2.51, "C28–C30": 1.46, "C30–C32": 1.5, "C32–C35": 1.53, "Ru1–C38": 2.12, "C26–C38": 1.43, "C35–C38": 1.51}, "bader_charge_e": 0.38, "bader_charges_e": {"Ru1": 0.64, "C2": 0.04, "C6": -0.04, "C7": -0.08, "C9": -0.07, "C11": -0.04, "C12": 0.08, "C14": 0.02, "C18": 0.03, "C22": -0.09, "C24": -0.09, "C26": -0.19, "C28": -0.32, "C30": -0.17, "C32": 0.05, "C35": 0.06, "C38": -0.08}, "work_function_eV": {"the_layer_alone": 6.2, "with_it": 4.66}, "wavenumbers_cm-1": "65i 18 37 57 64 66 93 99 112 126 132 161 167 180 189 201 207 228 237 267 282 312 338 364 386 420 429 437 490 512 517 538 541 597 614 660 674 686 696 737 760 799 830 847 853 860 880 883 904 930 931 935 944 968 976 994 996 1012 1032 1056 1077 1089 1111 1129 1133 1153 1168 1188 1201 1216 1219 1238 1251 1271 1288 1307 1317 1328 1346 1361 1370 1371 1372 1379 1417 1418 1428 1430 1431 1432 1444 1446 1462 1482 1522 1578 2867 2914 2929 2931 2935 2942 2950 2963 2964 2995 3004 3005 3009 3011 3037 3038 3040 3052 3063 3082 3095", "to_the_nearest_spectators_Å": ["H34–O(l) 2.34", "H33–O(l) 2.35", "H27–C(l) 2.41"]}}, "notes": ["The clean face's top is no saddle.", "In RPBE the reactant lies above the free molecule at this structure, so barriers and rates from that state mean little there."], "doubts": ["The barrier to getting through the layer from the gas has no estimate here, and may be what limits this step."], "run_times": ["a search for a fragment's layers with the learned potential PET-MAD (162 atoms): 6,387 s on 16 vCPUs (Intel Xeon).", "anneals by molecular dynamics, and relaxations with a learned potential, and not DFT (118 atoms): 121 s on one shared H100.", "relaxations with a learned potential, and not DFT (118 atoms): 3 s on one shared H100.", "rev-vdW-DF2 relaxation of a slab in our DFT code, 4 runs (118 atoms): 277 to 931 s each on 16 vCPUs (AMD EPYC, Intel Xeon).", "rev-vdW-DF2 single point on a slab in our DFT code, with a search for lower electronic states, 3 runs (118 atoms): 133 to 1,641 s each on 16 vCPUs (AMD EPYC, Intel Xeon).", "a search for a fragment's poses with the learned potential PET-MAD (139 atoms): 688 s on 16 vCPUs (AMD EPYC).", "a search for a step's saddles with the learned potential PET-MAD, 2 runs (139 to 157 atoms): 8,136 to 10,141 s each on 16 vCPUs (AMD EPYC, Intel Xeon).", "a search for a fragment's poses among spectators with the learned potential PET-MAD (157 atoms): 1,141 s on 16 vCPUs (Intel Xeon).", "rev-vdW-DF2 search for a saddle and its ends in our DFT code, with the learned potential PET-MAD choosing the steps (157 atoms): 23,179 s on 16 vCPUs (Intel Xeon).", "r²SCAN+rVV10 single point on a slab in our DFT code, with a search for lower electronic states, 2 runs (118 to 157 atoms): 658 to 1,897 s each on 16 vCPUs (Intel Xeon).", "optB88-vdW single point on a slab in our DFT code, with a search for lower electronic states, 2 runs (118 to 157 atoms): 309 to 391 s each on 16 vCPUs (Intel Xeon).", "RPBE single point on a slab in our DFT code, with a search for lower electronic states, 2 runs (118 to 157 atoms): 111 to 614 s each on 16 vCPUs (AMD EPYC, Intel Xeon).", "rev-vdW-DF2 relaxation of a held top in our DFT code, with the learned potential PET-MAD choosing the steps (157 atoms): 612 s on 16 vCPUs (Intel Xeon).", "a run of our DFT code that needed more memory (157 atoms): 1,213 s on 16 vCPUs (Intel Xeon).", "rev-vdW-DF2 single point on a slab in our DFT code, with a search for lower electronic states (157 atoms): 519 s on 32 vCPUs (AMD EPYC).", "rev-vdW-DF2 force constants of an adsorbate by finite differences in our DFT code, 7 runs (157 atoms): 1,938 to 6,177 s each on 16 vCPUs (Intel Xeon)."]}